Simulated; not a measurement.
{"series": "The Li–Pt system: Hall coefficients", "what_changes": "the structure, and the share of Pt where the formulas differ", "about": "These values are gathered from the members' own records, and the series may have further members that aren't given here. A pair of members is compared in the methods that have both. The methods disagree on it if two put it in opposite orders, each by more than any stated margin, and it's otherwise too close to tell if one is within that margin. Signs are counted likewise. A percentage is null where the mean size is within the margin. Agreement between methods doesn't show that they're right.", "quantities": [{"quantity": "the mean weak-field Hall coefficient at 295 K, for equal mean free paths, in 1e-10 m³/C", "methods_and_checks": ["Plane-wave PAW DFT, on perfect crystals at zero pressure, some of which may really be disordered, or stable only at another pressure or temperature. The main method is r²SCAN. Every method takes the main one's 0 K lattice. The transport is semiclassical, and the scattering isn't calculated: all states are assumed to have equal paths. The mean is a third of the Hall tensor's trace, and is negative for electrons. Our Hall coefficients missed their lab check, which was fixed beforehand for equal paths. In 15 nonmagnetic compounds at room temperature, two of them silicides and none an aluminide, the main method's differed from the measured ones by a median 59%, with one sign wrong, and 5 of 14 elements' signs were wrong too. For equal times the compounds' differed by 57%, with no sign wrong. With the phonons' own scattering they differed by 39%, with no sign wrong, in the 14 that gave a value. Most of the measurements are of films or were read off figures, and three doubtful ones were left out. Other studies of three of our worst misses, which we looked for only afterwards, differ from those used by up to tenfold and lie nearer to ours, so these figures may overstate our errors up to twofold."], "members": [{"member": "Li2Pt (P6/mmm)", "note": "Its lattice has imaginary harmonic phonons at 295 K in r²SCAN, PBEsol and RPBE, of up to 8.2i meV. Whether the real crystal keeps this structure wasn't calculated. In r²SCAN and RPBE the program warned that its phonons hadn't converged with their meshes. For a field along at least one axis, the Hall coefficient's sign depends on the scattering. In r²SCAN its ρλ differs 3.9-fold between directions, so a polycrystal's Hall coefficient can lie far from this mean.", "r²SCAN": -2.79, "PBEsol": -2.88, "LAK": -2.82, "HSE06": -2.56, "r²SCAN with spin–orbit coupling": -2.8}, {"member": "LiPt (P-6m2)", "note": "The mean Hall coefficient's sign depends on the scattering: r²SCAN's for equal paths is the opposite of that for equal times and the phonons' own scattering in PBEsol, and so may be wrong. In r²SCAN its ρλ differs 4.7-fold between directions, so a polycrystal's Hall coefficient can lie far from this mean.", "r²SCAN": -0.707, "PBEsol": -0.668, "LAK": -0.729, "HSE06": -0.681, "r²SCAN with spin–orbit coupling": -0.786}, {"member": "LiPt2 (Fd-3m)", "note": "In HSE06 the program warned of a possible lower state, with a gap or unpaired spins, though true metals can get that warning too. None was searched for.", "r²SCAN": 1.7, "PBEsol": 1.67, "LAK": 1.7, "HSE06": 1.78, "r²SCAN with spin–orbit coupling": 1.67}, {"member": "LiPt7 (Fm-3m)", "note": "In HSE06 the program warned of a possible lower state, with a gap or unpaired spins, though true metals can get that warning too. None was searched for. The mean Hall coefficient's sign depends on the scattering: r²SCAN's for equal paths is the opposite of that for equal times, and so may be wrong. In r²SCAN its bands' parts of the mean Hall coefficient for equal paths nearly cancel, so unequal scattering could change even its sign.", "r²SCAN": 0.198, "PBEsol": 0.228, "LAK": 0.193, "HSE06": 0.146, "r²SCAN with spin–orbit coupling": -0.016}], "agreement": {"margin": 0.05, "all methods": {"on_each_member's_sign": {"agree": 3, "disagree": 0, "too_close_to_tell": 1}, "on_each_pair's_order": {"agree": 6, "disagree": 0}}, "PBEsol against r²SCAN": {"on_each_member's_sign": {"agree": 4, "disagree": 0}, "on_each_pair's_order": {"agree": 6, "disagree": 0}, "mean_difference": -0.0127, "mean_absolute_difference_as_percent_of_the_mean_size": 3.5, "mean_absolute_difference_in_changes_between_members_as_percent_of_their_mean_size": 3.1}, "LAK against r²SCAN": {"on_each_member's_sign": {"agree": 4, "disagree": 0}, "on_each_pair's_order": {"agree": 6, "disagree": 0}, "mean_difference": -0.0142, "mean_absolute_difference_as_percent_of_the_mean_size": 1.1, "mean_absolute_difference_in_changes_between_members_as_percent_of_their_mean_size": 0.7}, "HSE06 against r²SCAN": {"on_each_member's_sign": {"agree": 4, "disagree": 0}, "on_each_pair's_order": {"agree": 6, "disagree": 0}, "mean_difference": 0.071, "mean_absolute_difference_as_percent_of_the_mean_size": 7.2, "mean_absolute_difference_in_changes_between_members_as_percent_of_their_mean_size": 6.3}, "r²SCAN with spin–orbit coupling against r²SCAN": {"on_each_member's_sign": {"agree": 3, "disagree": 0, "too_close_to_tell": 1}, "on_each_pair's_order": {"agree": 6, "disagree": 0}, "mean_difference": -0.0832, "mean_absolute_difference_as_percent_of_the_mean_size": 6.2, "mean_absolute_difference_in_changes_between_members_as_percent_of_their_mean_size": 4.6}}}, {"quantity": "the mean weak-field Hall coefficient at 295 K, for equal relaxation times, in 1e-10 m³/C", "methods_and_checks": ["Plane-wave PAW DFT, on perfect crystals at zero pressure, some of which may really be disordered, or stable only at another pressure or temperature. The main method is r²SCAN. Every method takes the main one's 0 K lattice. The transport is semiclassical, and the scattering isn't calculated: all states are assumed to have equal times. The mean is a third of the Hall tensor's trace, and is negative for electrons. Our Hall coefficients missed their lab check, which was fixed beforehand for equal paths. In 15 nonmagnetic compounds at room temperature, two of them silicides and none an aluminide, the main method's differed from the measured ones by a median 59%, with one sign wrong, and 5 of 14 elements' signs were wrong too. For equal times the compounds' differed by 57%, with no sign wrong. With the phonons' own scattering they differed by 39%, with no sign wrong, in the 14 that gave a value. Most of the measurements are of films or were read off figures, and three doubtful ones were left out. Other studies of three of our worst misses, which we looked for only afterwards, differ from those used by up to tenfold and lie nearer to ours, so these figures may overstate our errors up to twofold."], "members": [{"member": "Li2Pt (P6/mmm)", "note": "Its lattice has imaginary harmonic phonons at 295 K in r²SCAN, PBEsol and RPBE, of up to 8.2i meV. Whether the real crystal keeps this structure wasn't calculated. In r²SCAN and RPBE the program warned that its phonons hadn't converged with their meshes. For a field along at least one axis, the Hall coefficient's sign depends on the scattering. In r²SCAN its ρλ differs 3.9-fold between directions, so a polycrystal's Hall coefficient can lie far from this mean.", "r²SCAN": -0.652, "PBEsol": -0.659, "LAK": -0.631, "HSE06": -0.637, "r²SCAN with spin–orbit coupling": -0.313}, {"member": "LiPt (P-6m2)", "note": "The mean Hall coefficient's sign depends on the scattering: r²SCAN's for equal paths is the opposite of that for equal times and the phonons' own scattering in PBEsol, and so may be wrong. In r²SCAN its ρλ differs 4.7-fold between directions, so a polycrystal's Hall coefficient can lie far from this mean.", "r²SCAN": 0.288, "PBEsol": 0.32, "LAK": 0.263, "HSE06": 0.161, "r²SCAN with spin–orbit coupling": 0.03}, {"member": "LiPt2 (Fd-3m)", "note": "In HSE06 the program warned of a possible lower state, with a gap or unpaired spins, though true metals can get that warning too. None was searched for.", "r²SCAN": 1.96, "PBEsol": 1.99, "LAK": 1.95, "HSE06": 1.79, "r²SCAN with spin–orbit coupling": 2.58}, {"member": "LiPt7 (Fm-3m)", "note": "In HSE06 the program warned of a possible lower state, with a gap or unpaired spins, though true metals can get that warning too. None was searched for. The mean Hall coefficient's sign depends on the scattering: r²SCAN's for equal paths is the opposite of that for equal times, and so may be wrong. In r²SCAN its bands' parts of the mean Hall coefficient for equal paths nearly cancel, so unequal scattering could change even its sign.", "r²SCAN": -0.455, "PBEsol": -0.242, "LAK": -0.535, "HSE06": -0.654, "r²SCAN with spin–orbit coupling": 0.134}], "agreement": {"margin": 0.05, "all methods": {"on_each_member's_sign": {"agree": 2, "disagree": 1, "too_close_to_tell": 1}, "on_each_pair's_order": {"agree": 4, "disagree": 1, "too_close_to_tell": 1}}, "PBEsol against r²SCAN": {"on_each_member's_sign": {"agree": 4, "disagree": 0}, "on_each_pair's_order": {"agree": 6, "disagree": 0}, "mean_difference": 0.067, "mean_absolute_difference_as_percent_of_the_mean_size": 8.4, "mean_absolute_difference_in_changes_between_members_as_percent_of_their_mean_size": 7.7}, "LAK against r²SCAN": {"on_each_member's_sign": {"agree": 4, "disagree": 0}, "on_each_pair's_order": {"agree": 6, "disagree": 0}, "mean_difference": -0.0235, "mean_absolute_difference_as_percent_of_the_mean_size": 4.1, "mean_absolute_difference_in_changes_between_members_as_percent_of_their_mean_size": 3.7}, "HSE06 against r²SCAN": {"on_each_member's_sign": {"agree": 4, "disagree": 0}, "on_each_pair's_order": {"agree": 5, "disagree": 0, "too_close_to_tell": 1}, "mean_difference": -0.12, "mean_absolute_difference_as_percent_of_the_mean_size": 15.2, "mean_absolute_difference_in_changes_between_members_as_percent_of_their_mean_size": 8.0}, "r²SCAN with spin–orbit coupling against r²SCAN": {"on_each_member's_sign": {"agree": 2, "disagree": 1, "too_close_to_tell": 1}, "on_each_pair's_order": {"agree": 5, "disagree": 1}, "mean_difference": 0.323, "mean_absolute_difference_as_percent_of_the_mean_size": 53.8, "mean_absolute_difference_in_changes_between_members_as_percent_of_their_mean_size": 33.6}}}, {"quantity": "the transverse magnetoresistance at 295 K, in 10 T and for a path of 10 nm, in %", "methods_and_checks": ["Plane-wave PAW DFT, on perfect crystals at zero pressure, some of which may really be disordered, or stable only at another pressure or temperature. The main method is r²SCAN. Every method takes the main one's 0 K lattice. The transport is semiclassical, and the scattering isn't calculated: all states are assumed to have equal paths. It's a mean over three axes at right angles, and has no lab check."], "members": [{"member": "Li2Pt (P6/mmm)", "note": "Its lattice has imaginary harmonic phonons at 295 K in r²SCAN, PBEsol and RPBE, of up to 8.2i meV. Whether the real crystal keeps this structure wasn't calculated. In r²SCAN and RPBE the program warned that its phonons hadn't converged with their meshes.", "r²SCAN": 0.35, "PBEsol": 0.36, "LAK": 0.34, "HSE06": 0.34, "r²SCAN with spin–orbit coupling": 0.29}, {"member": "LiPt (P-6m2)", "r²SCAN": 0.41, "PBEsol": 0.41, "LAK": 0.41, "HSE06": 0.41, "r²SCAN with spin–orbit coupling": 0.47}, {"member": "LiPt2 (Fd-3m)", "note": "In HSE06 the program warned of a possible lower state, with a gap or unpaired spins, though true metals can get that warning too. None was searched for.", "r²SCAN": 1.4, "PBEsol": 1.4, "LAK": 1.4, "HSE06": 1.3, "r²SCAN with spin–orbit coupling": 0.9}, {"member": "LiPt7 (Fm-3m)", "note": "In HSE06 the program warned of a possible lower state, with a gap or unpaired spins, though true metals can get that warning too. None was searched for.", "r²SCAN": 4.4, "PBEsol": 4.4, "LAK": 4.4, "HSE06": 4.1, "r²SCAN with spin–orbit coupling": 2.4}], "agreement": {"margin": 0.01, "all methods": {"on_each_member's_sign": {"agree": 4, "disagree": 0}, "on_each_pair's_order": {"agree": 6, "disagree": 0}}, "PBEsol against r²SCAN": {"on_each_member's_sign": {"agree": 4, "disagree": 0}, "on_each_pair's_order": {"agree": 6, "disagree": 0}, "mean_difference": 0.0025, "mean_absolute_difference_as_percent_of_the_mean_size": 0.2, "mean_absolute_difference_in_changes_between_members_as_percent_of_their_mean_size": 0.2}, "LAK against r²SCAN": {"on_each_member's_sign": {"agree": 4, "disagree": 0}, "on_each_pair's_order": {"agree": 6, "disagree": 0}, "mean_difference": -0.0025, "mean_absolute_difference_as_percent_of_the_mean_size": 0.2, "mean_absolute_difference_in_changes_between_members_as_percent_of_their_mean_size": 0.2}, "HSE06 against r²SCAN": {"on_each_member's_sign": {"agree": 4, "disagree": 0}, "on_each_pair's_order": {"agree": 6, "disagree": 0}, "mean_difference": -0.103, "mean_absolute_difference_as_percent_of_the_mean_size": 6.3, "mean_absolute_difference_in_changes_between_members_as_percent_of_their_mean_size": 7.5}, "r²SCAN with spin–orbit coupling against r²SCAN": {"on_each_member's_sign": {"agree": 4, "disagree": 0}, "on_each_pair's_order": {"agree": 6, "disagree": 0}, "mean_difference": -0.625, "mean_absolute_difference_as_percent_of_the_mean_size": 39.9, "mean_absolute_difference_in_changes_between_members_as_percent_of_their_mean_size": 50.4}}}]}